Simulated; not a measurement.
{"title": "COF₂ breaking its C–F bond, on bare GaSb(110)", "sort": "an etchant's dissociation", "process": "chemical etching, by neutral molecules or atoms in a vacuum, with no ions, light or solvent", "equation": "the surface + COF₂(g) → COF (on 1 Sb) + F (on 1 Ga)", "notation": "A star marks an atom that is bound to the rest of the solid, a dot a dangling bond, and (g) one molecule or atom in the gas.", "surface": "bare GaSb(110).", "molecules": ["COF₂, carbonyl fluoride"], "series": [{"series": "A molecule breaks one of its bonds on a bare surface (the surface: bare GaSb(110))", "what_changes": "the etchant", "here": "COF₂"}, {"series": "A molecule breaks one of its bonds on a bare surface (the etchant: COF₂)", "what_changes": "the surface and its site", "here": "bare GaSb(110)"}], "method": {"slab": "The slab was cut from the bulk crystal, with 5 atomic layers and a bare, relaxed back. The lowest 2 are held. For this record DFT relaxed all but the 24 held atoms of the slab's 60 (Ga₃₀Sb₃₀), in a periodic cell of 12.95 by 12.21 Å at 90° (1.58 nm²) that is 25 Å high. The cell's sides and the held atoms' places were set beforehand, with our DFT code, another plane-wave PAW code.", "dft": "Plane-wave PAW DFT in VASP 6.6.1, with a cutoff of 500 eV, a 2×2 mesh of k-points shifted from Γ by 0.5 and 0.5 of a step, Gaussian smearing of 0.01 eV and a dipole correction. Each gas is one molecule in a box, at the same cutoff. The PAW datasets are VASP's C_GW_new, F_GW_new, Ga_d, O_GW_new and Sb_GW, whose projectors are applied in real space on slabs. Structures were converged on r²SCAN+rVV10's own forces, to 0.045 eV/Å unless a doubt says otherwise, by our optimiser, in which a learned potential only chooses the next point. Each energy is then a single point from a fresh start, with its total moment held at a whole number. Where a closed shell on a slab had orbitals that polarise easily, or a narrow gap, a start with opposed moments was tried too, and a triplet if that won, if the gap was narrow or, in r²SCAN+rVV10, if one atom had filled and empty levels close together. A molecule with a small gap was tried at other total moments. Other methods began from r²SCAN+rVV10's moments, and on a slab kept an open shell's total. The lowest state is given, and that search can miss a lower one. The values in HSE06-D3(BJ), rev-vdW-DF2 and RPBE are such single points on r²SCAN+rVV10's structures, and not those methods' own minima or saddles. RPBE has no dispersion term, so can put a state that dispersion binds, as it does a large adsorbed molecule, far too high. Short launches in RPBE start each run, seed its spins, and print the charges of r²SCAN+rVV10's orbitals, which they then hold still. Their energies and forces, of which VASP can warn, aren't used. HSE06's exact exchange is on VASP's coarser grid (PRECFOCK = Fast), which by an estimate puts about 1% of such cases off by 0.02 to 0.05 eV, or over 10% of a small value.", "search": "Paths were searched with the potential PET-MAD (PET-MAD-S 1.6, learned from r²SCAN without spin), with D3(BJ) added. From 4 choices of reacting atoms it relaxed 105 poses with the bonds half made, tried to climb from 16 of them to saddles, and drove the bonds from 10 other starts, and found 8 paths, repeats included. The choices were of these sorts: with only F drawn to Ga; with F drawn to Ga and C to Sb; with F drawn to Ga and C to Ga. 4 of the lowest paths were then tried in DFT. The record gives one that runs downhill from the gas if there is one, and otherwise the lowest, preferring those without side reactions. Each saddle has a negative curvature in DFT, and was followed down on both sides. A lower path, or another reaction altogether, may exist. Any barrier between the gas and the path's start wasn't searched for in DFT. Beside those counts, a second search from 40 new starts, with another learned potential, offered DFT two further paths. The lowest product was also sought by a second search, from new starts.", "zero_point_terms": "They are harmonic, from the vibrations of 12 atoms at and around the reacting bonds, with all the others held. DFT's are from central differences of 0.03 Å, which soften the turning of an X–H, so that a free H₂'s or HF's reads up to about 200i cm⁻¹. "}, "known_errors": ["This sort of step hasn't been checked against measurements. Where 17 saddles from the same search were set against experiments, mostly for small molecules on silicon and metals, r²SCAN+rVV10's energy from the gas was off by 0.38 eV on average (70% of their mean size), and too low in 16. These checks, and any counts of repeated searches, are from calculations in our DFT code, another code. The quickest 26 of 28 steps that were searched afresh in both codes had the same sort of outcome, though in one a search found only a part of the path. Their r²SCAN+rVV10 barriers and other energies differed by a mean 0.018 eV (under 2%), and by at most 0.05 eV but for two reaction energies (0.13 and 0.28 eV), whose searches probably found different products. The other 2 weren't compared.", "In a random 44 steps with a whole barrier, a harder search from another seed moved that by a mean 0.04 eV (3%), and lowered no highest saddle by over 0.05 eV, but in two it found only a barrier 0.3 or 0.5 eV (5 or 48%) higher. Of eight with a partial or stray path, it lowered one by 1.05 eV (75% of those barriers' mean). Of 11 with no barrier, it gave a saddle in one. ", "Energies are electronic ones, extrapolated to no smearing, with no zero-point, thermal or entropy terms and no spin–orbit coupling. They hold for this slab and coverage, and the slab's size wasn't varied for this case.", "The usual search tries only some starts, at nearby pairs of sites, so for a dissociation it can miss a much easier route, such as an attack from another side or by a farther atom."], "doubts": ["Some of these results are doubtful; see the notes after them."], "reacting_bonds": {"mechanism_searched": "One C–F bond parts. The halves were drawn towards open atoms of the surface, but are free to end anywhere, or to part further.", "site_and_mechanism": "with F drawn to Ga and C to Sb", "bonds_to_break": ["F63–C61"], "pairs_that_the_search_drew_together": ["Ga49–F63", "Sb56–C61"]}, "outcome": "One saddle was found on the path. The lowest product found with no other bond of the gas parted is another form of COF (on 1 Sb) + F (on 1 Ga).", "values": [{"quantity": "barrier, for a later part of the step", "definition": "The energy of the saddle less that of the adsorbed complex. The path itself starts 0.14 eV above the latter, and no barrier between those two was calculated.", "eV": {"r²SCAN+rVV10": 0.39, "HSE06-D3(BJ)": 0.67, "rev-vdW-DF2": 0.2, "RPBE": 0.48}, "agreement": "The slab's 3 methods with dispersion span 0.47 eV, or 121% of r²SCAN+rVV10's value.", "zero_point_term_to_add_eV": {"r²SCAN+rVV10": -0.08}}, {"quantity": "saddle's energy from the gas, for a later part of the step", "definition": "The energy of the saddle less that of the reactants apart. It's negative where the saddle lies below the gas's level.", "eV": {"r²SCAN+rVV10": -0.02, "HSE06-D3(BJ)": 0.27, "rev-vdW-DF2": -0.1, "RPBE": 0.62}, "agreement": "The slab's 3 methods with dispersion disagree on the sign, and span 0.37 eV.", "zero_point_term_to_add_eV": {"r²SCAN+rVV10": -0.06}}, {"quantity": "reverse barrier, for a part of the step", "definition": "The energy of the saddle less that of the path's end.", "eV": {"r²SCAN+rVV10": 0.77, "HSE06-D3(BJ)": 0.93, "rev-vdW-DF2": 0.72, "RPBE": 0.95}, "agreement": "The slab's 3 methods with dispersion span 0.21 eV, or 27% of r²SCAN+rVV10's value.", "zero_point_term_to_add_eV": {"r²SCAN+rVV10": -0.02}}, {"quantity": "largest rise", "definition": "Each method's own largest rise from one state to a later one, between the reactants and the products, among the states that it calculated. In r²SCAN+rVV10 it's from the adsorbed complex to the saddle.", "eV": {"r²SCAN+rVV10": 0.39, "HSE06-D3(BJ)": 0.67, "rev-vdW-DF2": 0.2, "RPBE": 0.62}, "agreement": "The slab's 3 methods with dispersion span 0.47 eV, or 121% of r²SCAN+rVV10's value.", "zero_point_term_to_add_eV": {"r²SCAN+rVV10": -0.08}}, {"quantity": "adsorption energy", "definition": "The energy of the adsorbed complex less that of the reactants apart. It's negative where the gas binds, before it reacts. Only places near the reacting sites were searched.", "eV": {"r²SCAN+rVV10": -0.41, "HSE06-D3(BJ)": -0.4, "rev-vdW-DF2": -0.29, "RPBE": 0.14}, "agreement": "The slab's 3 methods with dispersion agree on the sign, and span 0.12 eV, or 29% of r²SCAN+rVV10's value. RPBE, without dispersion, has the opposite sign to r²SCAN+rVV10.", "zero_point_term_to_add_eV": {"r²SCAN+rVV10": 0.02}}, {"quantity": "reaction energy", "definition": "The energy of the path's end less that of the reactants apart. It's negative where the step releases energy. The product is the minimum in which this path ends, and may not be the lowest.", "eV": {"r²SCAN+rVV10": -0.8, "HSE06-D3(BJ)": -0.66, "rev-vdW-DF2": -0.82, "RPBE": -0.33}, "agreement": "The slab's 3 methods with dispersion agree on the sign, and span 0.16 eV, or 20% of r²SCAN+rVV10's value. RPBE, without dispersion, has the same sign as r²SCAN+rVV10.", "zero_point_term_to_add_eV": {"r²SCAN+rVV10": -0.04}}, {"quantity": "reaction energy to the lowest product found", "definition": "The energy of the same bond's splitting, to the lowest product of a separate search over sites and conformers, which a learned potential proposed and DFT relaxed. No path to that product was calculated. This case's series take this value. Its route or site: with F drawn to Ga and C to Sb. In it Ga49 is bonded to F63, Sb59, Sb43 and Sb55; Sb55 is bonded to C61, Ga51, Ga40 and Ga49; C61 is bonded to O62, F64 and Sb55; F63 is bonded to Ga49.", "eV": {"r²SCAN+rVV10": -1.11, "HSE06-D3(BJ)": -1.0, "rev-vdW-DF2": -1.1, "RPBE": -0.59}, "agreement": "The slab's 3 methods with dispersion agree on the sign, and span 0.11 eV, or 10% of r²SCAN+rVV10's value. RPBE, without dispersion, has the same sign as r²SCAN+rVV10."}], "states": {"about": "All of these are r²SCAN+rVV10's, unless a key names another method. An atom's number is its place in the cell, and a bonded neighbour is any atom within about 1.3 times the sum of the covalent radii, which at a saddle can be a mere contact. Energies count from the surface before the step, with any arriving gas far away. An imaginary wavenumber is from DFT's curvature along a direction that the optimiser's model gave, so its size is roughly a lower limit. Stiff vibrations are the harmonic ones above 1300 cm⁻¹, of the atoms around the reacting bonds alone. A slab's gap and edges are those of the whole thin slab at its k-points, surface states and underside included, so they aren't the material's own. Those points omit Γ, so they can overstate even the slab's gap, and serve only to compare states. Where a molecule has no bound empty level, its LUMO is a state of its box. The dipole is the whole cell's, and is positive where its positive end is on top. Bader's charges are from VASP's smooth valence density, in basins that critic2 found, and in tests lay up to 0.23 e from those of our DFT code (about 6% of Si's, and 10% of H's). ", "in_order": [{"state": "the surface before the step", "is": "a minimum", "bonded_neighbours_Å": {"Ga49": "Sb43 2.62, Sb59 2.63, Sb55 2.63", "Sb56": "Ga52 2.63, Ga50 2.63, Ga39 2.68"}, "bader_charges_e": {"Ga49": 0.32, "Sb56": -0.28}, "gap_eV": {"r²SCAN+rVV10": 1.33, "HSE06-D3(BJ)": 1.67}, "band_edges_from_the_vacuum_eV": {"r²SCAN+rVV10": {"highest_filled": -5.12, "lowest_empty": -3.79}, "HSE06-D3(BJ)": {"highest_filled": -5.24, "lowest_empty": -3.57}}, "dipole_e_Å": 0.0}, {"state": "the arriving gas", "is": "a molecule of COF₂", "lengths_Å": {"F63–C61": 1.32}, "stiff_vibrations_per_cm": [1967], "bonded_neighbours_Å": {"C61": "O62 1.17, F63 1.32, F64 1.32", "F63": "C61 1.32"}, "bader_charges_e": {"C61": 2.46, "F63": -0.65}, "homo_lumo_gap_eV": {"r²SCAN+rVV10": 7.49, "HSE06-D3(BJ)": 9.05}}, {"state": "the adsorbed complex", "is": "a minimum off the path, the lowest that was found with the gas whole, which may lie at another site", "energy_eV": -0.41, "lengths_Å": {"F63–C61": 1.3, "O62–Ga51": 2.42, "C61–Ga51": 3.38}, "stiff_vibrations_per_cm": [1873], "bonded_neighbours_Å": {"Ga51": "Sb45 2.62, Sb55 2.64, Sb57 2.65", "C61": "O62 1.19, F63 1.30, F64 1.30", "O62": "C61 1.19", "F63": "C61 1.30"}, "bader_charges_e": {"Ga51": 0.44, "C61": 2.47, "O62": -1.21, "F63": -0.65, "sum over the atoms from the gas": -0.05}, "gap_eV": {"r²SCAN+rVV10": 1.34, "HSE06-D3(BJ)": 1.67}, "dipole_e_Å": 0.24}, {"state": "the path's start", "is": "a minimum", "energy_eV": -0.27, "lengths_Å": {"F63–C61": 1.39, "Ga49–F63": 3.21, "Sb56–C61": 2.41}, "other_bonds_since_the_reactants": "Ga51–O62 formed"}, {"state": "the saddle", "is": "a saddle", "energy_eV": -0.02, "lengths_Å": {"F63–C61": 1.67, "Ga49–F63": 2.24, "Sb56–C61": 2.33}, "imaginary_wavenumber_per_cm": 252, "stiff_vibrations_per_cm": [1495], "bonded_neighbours_Å": {"Ga49": "F63 2.24, Sb43 2.62, Sb55 2.62, Sb59 2.71", "Sb56": "C61 2.33, Ga39 2.66, Ga52 2.68, Ga50 2.70", "C61": "O62 1.23, F64 1.35, F63 1.67, Sb56 2.33", "F63": "C61 1.67, Ga49 2.24"}, "bader_charges_e": {"Ga49": 0.53, "Sb56": 0.01, "C61": 1.59, "F63": -0.66, "sum over the atoms from the gas": -1.01}, "gap_eV": {"r²SCAN+rVV10": 1.22, "HSE06-D3(BJ)": 1.56}, "dipole_e_Å": -0.18, "other_bonds_since_the_reactants": "Ga51–O62 formed"}, {"state": "the path's end", "is": "a minimum", "energy_eV": -0.8, "lengths_Å": {"F63–C61": 3.01, "Ga49–F63": 1.81, "Sb56–C61": 2.21}, "stiff_vibrations_per_cm": [1817], "bonded_neighbours_Å": {"Ga49": "F63 1.81, Sb43 2.66, Sb55 2.67, Sb59 2.68", "Sb56": "C61 2.21, Ga52 2.68, Ga50 2.69, Ga39 2.69", "C61": "O62 1.19, F64 1.34, Sb56 2.21", "F63": "Ga49 1.81"}, "bader_charges_e": {"Ga49": 0.79, "Sb56": 0.04, "C61": 1.43, "F63": -0.76, "sum over the atoms from the gas": -1.15}, "gap_eV": {"r²SCAN+rVV10": 1.24, "HSE06-D3(BJ)": 1.59}, "dipole_e_Å": -0.28}]}, "structures": {"about": "Positions in Å of the reacting groups and the atoms that hold them, with the vacuum along +z. The minima and saddles are r²SCAN+rVV10's. The slab is periodic in its plane, so two bonded atoms may be printed a cell apart.", "the path's start": "Ga39 6.49 0.02 12.59; Sb43 4.30 1.50 12.72; Ga49 4.25 3.48 14.45; Ga50 4.27 -2.54 14.50; Ga51 8.40 2.98 14.74; Ga52 8.88 -2.63 14.42; Sb55 6.43 4.70 15.23; Sb56 6.64 -1.31 14.89; Sb59 2.08 4.74 15.21; C61 7.09 0.64 16.22; O62 8.09 1.32 15.88; F63 5.87 1.30 16.18; F64 7.17 0.12 17.48", "the saddle": "Ga39 6.48 0.04 12.51; Sb43 4.30 1.51 12.63; Ga49 4.47 3.19 14.64; Ga50 4.17 -2.54 14.49; Ga51 8.42 3.09 14.67; Ga52 8.82 -2.57 14.43; Sb55 6.47 4.77 15.23; Sb56 6.52 -1.25 14.83; Sb59 2.23 4.58 15.28; C61 6.77 0.69 16.09; O62 7.72 1.45 15.89; F63 5.31 1.42 15.74; F64 6.51 0.37 17.37", "the path's end": "Ga39 6.44 0.07 12.61; Sb43 4.30 1.58 12.75; Ga49 4.33 3.16 14.88; Ga50 4.04 -2.74 14.46; Ga51 8.59 3.45 14.51; Ga52 8.88 -2.73 14.41; Sb55 6.45 4.75 15.26; Sb56 6.47 -1.62 14.71; Sb59 2.20 4.74 15.24; C61 6.71 -0.07 16.26; O62 7.47 0.84 16.22; F63 4.38 1.83 16.11; F64 5.95 -0.30 17.35"}, "notes_on_the_results": {"doubts": ["The path starts from an adduct, with Sb56–C61 formed already. No saddle was located for that, and any adsorption energy may be an adduct's."]}, "run_times": ["search for the step's paths with the learned potential PET-MAD and D3(BJ) (64 atoms): 726 s on 16 vCPUs (AMD EPYC).", "starts for a second search with the learned potential PET-MAD and D3(BJ) (64 atoms): 110 s on 8 vCPUs (Intel Xeon).", "searches for saddles and their ends with a learned potential, and not DFT (64 atoms): 11 s on one shared H100.", "single points on a second search's paths with the learned potential PET-MAD and D3(BJ) (64 atoms): 43 s on 4 vCPUs (Intel Xeon).", "r²SCAN+rVV10 relaxation in VASP, with the learned potential PET-MAD choosing the steps, 8 runs (60 to 64 atoms): 392 to 2,565 s each on 32 vCPUs (AMD EPYC, Intel Xeon).", "r²SCAN+rVV10 single point in VASP, after a rough start in RPBE, 11 runs (60 to 64 atoms): 1,184 to 6,270 s each on 32 vCPUs (AMD EPYC, Intel Xeon).", "r²SCAN+rVV10 relaxation of a molecule in VASP, with the learned potential PET-MAD choosing the steps (4 atoms): 619 s on 8 vCPUs (AMD EPYC).", "r²SCAN+rVV10 single point of a molecule in VASP, after a rough start in RPBE (4 atoms): 80 s on 8 vCPUs (AMD EPYC).", "r²SCAN+rVV10 search for saddles and their ends in VASP, with the learned potential PET-MAD choosing the steps (64 atoms): 15,387 s on 32 vCPUs (AMD EPYC).", "search for the lowest product with the learned potential PET-MAD and D3(BJ) (64 atoms): 163 s on 16 vCPUs (AMD EPYC).", "first guesses at the step's saddles with the learned potential PET-MAD and D3(BJ) (64 atoms): 93 s on 16 vCPUs (AMD EPYC).", "relaxations with a learned potential, and not DFT (64 atoms): 37 s on one shared H100.", "checks of the proposed structures with the learned potential PET-MAD and D3(BJ) (64 atoms): 9 s on 8 vCPUs (AMD EPYC).", "rev-vdW-DF2 single point in VASP, after a rough start in RPBE, 5 runs (60 to 64 atoms): 713 to 1,341 s each on 32 vCPUs (AMD EPYC, Intel Xeon).", "RPBE single point in VASP, after a rough start in RPBE, 5 runs (60 to 64 atoms): 568 to 1,122 s each on 32 vCPUs (AMD EPYC, Intel Xeon).", "HSE06-D3(BJ) single point in VASP, after a rough start in RPBE, 5 runs (60 to 64 atoms): 2,830 to 14,835 s each on 32 vCPUs (AMD EPYC, Intel Xeon).", "rev-vdW-DF2 single point of a molecule in VASP, after a rough start in RPBE (4 atoms): 43 s on 8 vCPUs (AMD EPYC).", "RPBE single point of a molecule in VASP, after a rough start in RPBE (4 atoms): 26 s on 8 vCPUs (AMD EPYC).", "HSE06-D3(BJ) single point of a molecule in VASP, after a rough start in RPBE (4 atoms): 36 s on 8 vCPUs (AMD EPYC).", "r²SCAN+rVV10 force constants by finite differences in VASP, 4 runs (60 to 64 atoms): 7,508 to 24,652 s each on 32 vCPUs (Intel Xeon).", "r²SCAN+rVV10 force constants by finite differences in VASP (4 atoms): 555 s on 8 vCPUs (AMD EPYC)."]}